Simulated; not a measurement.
{"material": "amorphous SiO₂/largely crystalline HfO₂ with an oxide layer of 50% Ge and 50% Lu, at 10.9×10¹⁴ cations/cm²", "family": "thinner and thicker dipole layers between amorphous silica and largely crystalline hafnia", "design": {"dopant": "Ge", "codopant": "Lu", "share": 50, "cations": 12}, "added_cations_1e14_per_cm2": {"Ge": 5.44, "Lu": 5.44}, "method": "Learned potentials made this structure. NEP89 quenched the two films, and PET-MAD relaxed them, and then, with every mass set to 25 u, melted the middle of the stack at 5000 K, held it at 3200 K for 4.5 ps, cooled it to 1400 K in 9 ps and then to 100 K, and relaxed it. r²SCAN at 500 eV (PAW, Γ point, dipole correction) then relaxed it for up to 12 steps, towards 0.12 eV/Å. Atoms tagged 0 stayed where the potentials put them, and those tagged 2 moved as one body. The undoped stacks' and crystalline oxides' values were calculated beforehand in the DFT code, with the same PAW files. A threshold shift is the vacuum step of a blank, which is the same stack with a layer of HfO₂, less this stack's. The blank's layer has as many cations as this one. What HSE06 adds to the blank is taken from a blank with eight. No cell was tested for whether bonds still join the silica to the hafnia.", "check_against_measurements": "At this dose the method failed its check. With La, Al and Y, mean shifts from the blank were 0.37 V off, where predicting no shift gives 0.29, though the three came out in the measured order. From the stack with no layer, which wasn't the check's zero, they were 0.20 V off. The measured values were interpolated or scaled from other doses, and the other elements and quantities are unchecked at this one. No measured shift was compared for Ge. No measured shift was compared for Lu.", "limits": "There is no silicon channel, gate metal or fixed charge, and the layer was put at the interface by hand. The potentials have no explicit long-range electrostatics. PET-MAD's energies favour large dipoles more than r²SCAN's do, so it probably exaggerates differences between layers. The slab's free faces can set its gap. The melt's height is fixed by an assumed volume for each oxide, which the added thickness mostly repeats.", "note": "This is one small glass. Its step scatters from glass to glass by 0.6 to 1.2 V, depending on the layer, so only the mean of many is a prediction. A state's shares are as the DFT code divides it among the atoms, and another division would give other shares.", "zero_of_the_shifts": "The blank only adds HfO₂ to HfO₂, which should shift nothing, yet its vacuum step lies 0.41 ± 0.05 V from that of the stack with no layer, for an unknown cause. So the zero of these shifts is unsure by about that much, and those from the blank were mostly more negative than the measured ones. This layer's mean shift is negative from the blank and positive from the stack with no layer, so the calculation doesn't show which way it moves a threshold.", "threshold_shift_of_all_cells_V": {"mean": -0.181, "standard_error": 0.082, "cells": 127, "mean_from_the_stack_with_no_layer": 0.219}, "r2SCAN": {"vacuum_step_hafnia_less_silica_eV": -1.987, "slab_gap_eV": 3.158, "highest_filled_state_shares": {"O": 0.92, "Si": 0.04, "Hf": 0.0, "Ge": 0.0, "Lu": 0.04}, "lowest_empty_state_shares": {"O": 0.61, "Si": 0.02, "Hf": 0.13, "Ge": 0.2, "Lu": 0.04}, "threshold_shift_V": 0.3, "largest_force_left_eV_per_angstrom": 0.086, "dopants": {"Ge": {"effective_coordination_number": 3.95, "oxygen_bond_angstrom": 1.764, "share_of_its_oxygens_on_Si": 0.19, "share_of_its_oxygens_on_Hf": 0.62}, "Lu": {"effective_coordination_number": 5.14, "oxygen_bond_angstrom": 2.216, "share_of_its_oxygens_on_Si": 0.46, "share_of_its_oxygens_on_Hf": 0.46}}, "Si_O_Si_bridges": 41, "oxygens_on_one_Si": 14, "O_O_bonds": 0}, "structure_from_the_learned_potentials": {"cell_angstrom": [10.5, 10.5, 31.0], "elements": "O O O O O Si O Si O O O O Si O Si O Si O Si O O O O Si O Si Si Si O Si O O O Si O Si Si O Si Si O O Si O O Si O Si O O O O O O O Si Si O O O O Si O O O O O O Si O O Si O Hf O O O O Hf Hf O O Hf O O Hf O O Hf O Hf O O O O O Hf O Hf O O O O O O O Hf O O O Hf Hf Hf O O Hf O Hf Hf O O O Hf Hf Hf O O O O O O Hf Hf Hf O O Hf O O O O O O Hf O Ge O O O Lu O O Lu Ge O O O O O Lu O Lu Lu Lu Ge O Ge O O O Ge O Ge O O O O", "tags": "000101110101011001100000000101101110000000101101110011000101111110111101122221211211221121212222121122221221211221121212221111222112111211111212111111111111111111111111111111111", "positions_angstrom": [[1.98, 3.914, 8.21], [7.871, 2.614, 8.328], [5.545, 5.747, 6.832], [5.237, 8.431, 10.849], [4.013, 0.08, 6.252], [9.829, 3.045, 13.842], [3.294, 4.262, 10.816], [0.222, 5.443, 11.882], [9.98, 6.447, 5.45], [6.076, 9.399, 20.248], [4.756, 4.007, 8.599], [5.016, 2.252, 10.665], [0.583, 4.335, 8.939], [7.339, 9.538, 9.996], [4.066, 9.244, 11.676], [0.914, 9.46, 9.189], [7.845, 2.907, 6.713], [1.749, 5.743, 12.465], [1.977, 0.025, 9.78], [8.814, 4.104, 6.192], [8.344, 1.584, 5.877], [6.611, 7.559, 8.509], [1.002, 4.284, 5.796], [5.262, 9.753, 6.868], [1.362, 9.98, 6.676], [8.335, 0.04, 6.4], [10.143, 5.045, 6.29], [8.886, 7.117, 13.354], [5.351, 8.254, 6.244], [7.266, 3.626, 15.446], [8.186, 3.174, 14.154], [2.798, 0.661, 8.503], [10.338, 7.48, 14.191], [8.043, 0.084, 10.988], [10.49, 3.003, 15.345], [9.176, 7.733, 6.088], [5.084, 4.227, 7.03], [10.095, 8.07, 7.385], [2.203, 3.553, 6.622], [0.196, 9.522, 7.741], [6.27, 3.27, 6.462], [4.989, 9.603, 8.455], [5.465, 1.488, 12.052], [9.394, 0.018, 7.655], [1.109, 0.841, 10.925], [4.766, 3.834, 10.198], [2.123, 1.965, 6.317], [3.002, 4.59, 12.358], [7.831, 8.246, 13.796], [5.811, 4.822, 10.872], [6.756, 10.362, 6.739], [8.835, 9.25, 5.471], [3.244, 8.299, 12.635], [1.873, 8.731, 15.401], [10.26, 2.956, 9.112], [2.582, 0.539, 6.904], [6.294, 7.138, 6.962], [3.093, 9.726, 10.524], [7.734, 7.048, 6.281], [6.585, 2.33, 16.099], [9.298, 9.996, 11.87], [8.784, 2.644, 9.653], [8.36, 3.584, 10.864], [9.655, 6.665, 11.948], [2.626, 3.344, 13.291], [10.331, 5.324, 7.893], [6.989, 0.91, 11.895], [0.571, 5.054, 10.378], [0.114, 0.439, 12.15], [5.549, 2.688, 13.177], [3.7, 4.014, 6.214], [6.013, 8.763, 9.458], [0.242, 7.772, 19.567], [1.845, 7.291, 24.022], [5.342, 0.608, 25.55], [0.094, 0.921, 23.724], [5.341, 3.415, 25.488], [1.857, 7.781, 21.875], [8.845, 2.041, 24.017], [2.401, 4.965, 17.428], [3.758, 8.849, 17.252], [1.842, 0.608, 25.545], [3.544, 4.102, 20.696], [4.147, 5.389, 13.253], [5.346, 8.668, 25.496], [5.346, 7.292, 24.027], [3.696, 4.943, 18.901], [1.666, 4.652, 21.049], [3.595, 9.956, 25.122], [7.643, 1.176, 19.832], [0.096, 9.958, 25.12], [9.198, 7.676, 16.897], [3.594, 0.922, 23.73], [8.845, 5.856, 25.547], [5.34, 5.854, 25.55], [7.098, 8.7, 23.545], [9.992, 6.497, 18.237], [0.094, 6.174, 23.728], [6.8, 1.57, 17.948], [5.596, 4.508, 21.175], [1.843, 5.854, 25.543], [3.594, 6.175, 23.727], [1.841, 3.415, 25.483], [7.094, 6.176, 23.735], [3.605, 10.44, 21.282], [3.588, 3.444, 23.533], [0.092, 4.704, 25.112], [5.884, 1.665, 21.768], [0.094, 8.695, 23.542], [3.216, 2.321, 19.88], [10.466, 3.601, 21.436], [3.59, 4.705, 25.114], [5.343, 2.04, 24.021], [6.656, 3.348, 18.915], [8.289, 5.961, 19.024], [7.096, 9.958, 25.126], [4.54, 8.179, 14.782], [1.843, 2.04, 24.014], [7.071, 0.023, 21.492], [1.848, 8.666, 25.491], [8.843, 3.416, 25.486], [0.089, 3.446, 23.529], [9.718, 0.815, 19.593], [1.863, 8.855, 18.421], [10.441, 8.52, 21.436], [9.058, 9.988, 21.086], [7.092, 3.449, 23.535], [7.094, 0.926, 23.736], [8.846, 8.667, 25.499], [0.102, 2.52, 19.777], [8.898, 7.366, 21.875], [7.092, 4.706, 25.119], [5.501, 8.503, 18.437], [3.717, 8.494, 21.464], [2.146, 0.344, 17.92], [8.849, 0.609, 25.547], [7.114, 3.129, 21.021], [9.632, 10.042, 15.481], [1.592, 2.054, 21.941], [1.566, 6.852, 17.648], [3.418, 8.294, 19.492], [3.603, 8.698, 23.54], [1.099, 10.3, 20.272], [8.846, 7.294, 24.027], [0.941, 10.051, 13.246], [3.431, 1.287, 17.245], [0.288, 4.523, 17.658], [9.053, 1.888, 17.676], [6.092, 4.743, 15.33], [4.107, 3.566, 14.734], [8.306, 4.315, 16.551], [7.33, 9.934, 17.505], [6.53, 5.407, 18.007], [0.313, 9.136, 14.567], [10.113, 1.755, 12.962], [8.818, 2.072, 21.896], [8.876, 1.12, 10.115], [10.202, 4.331, 12.955], [5.296, 7.37, 21.964], [6.354, 7.044, 14.8], [3.142, 2.962, 16.78], [7.071, 6.332, 21.154], [2.77, 6.925, 14.049], [7.09, 4.235, 12.311], [8.932, 9.406, 16.983], [3.679, 0.612, 15.546], [9.746, 3.294, 16.919], [4.599, 0.146, 12.394], [4.954, 0.873, 18.024], [7.903, 5.817, 13.64], [3.58, 9.371, 15.588], [6.254, 7.303, 16.906], [2.379, 1.03, 20.763], [5.836, 6.836, 19.388], [8.613, 4.54, 21.225], [10.138, 9.902, 18.167], [3.139, 5.408, 15.709]]}, "structure_after_r2SCAN": {"cell_angstrom": [10.5, 10.5, 31.0], "elements": "O O O O O Si O Si O O O O Si O Si O Si O Si O O O O Si O Si Si Si O Si O O O Si O Si Si O Si Si O O Si O O Si O Si O O O O O O O Si Si O O O O Si O O O O O O Si O O Si O Hf O O O O Hf Hf O O Hf O O Hf O O Hf O Hf O O O O O Hf O Hf O O O O O O O Hf O O O Hf Hf Hf O O Hf O Hf Hf O O O Hf Hf Hf O O O O O O Hf Hf Hf O O Hf O O O O O O Hf O Ge O O O Lu O O Lu Ge O O O O O Lu O Lu Lu Lu Ge O Ge O O O Ge O Ge O O O O", "tags": "000101110101011001100000000101101110000000101101110011000101111110111101122221211211221121212222121122221221211221121212221111222112111211111212111111111111111111111111111111111", "positions_angstrom": [[1.98, 3.914, 8.21], [7.871, 2.614, 8.328], [5.545, 5.747, 6.832], [5.362, 8.461, 10.841], [4.013, 0.08, 6.252], [10.168, 2.924, 13.79], [3.524, 3.913, 10.908], [0.597, 5.356, 11.894], [9.98, 6.447, 5.45], [6.864, 9.356, 20.37], [4.756, 4.007, 8.599], [5.431, 2.161, 10.557], [0.583, 4.335, 8.939], [7.466, 9.498, 9.891], [4.161, 9.229, 11.645], [0.914, 9.46, 9.189], [7.845, 2.907, 6.713], [2.134, 5.549, 12.485], [2.044, -0.048, 9.772], [8.814, 4.104, 6.192], [8.344, 1.584, 5.877], [6.611, 7.559, 8.509], [1.002, 4.284, 5.796], [5.262, 9.753, 6.868], [1.362, 9.98, 6.676], [8.335, 0.04, 6.4], [10.143, 5.045, 6.29], [9.426, 7.019, 13.486], [5.351, 8.254, 6.244], [7.778, 3.551, 15.513], [8.556, 3.123, 14.143], [2.798, 0.661, 8.503], [10.913, 7.288, 14.324], [8.22, -0.042, 10.937], [10.914, 2.923, 15.255], [9.176, 7.733, 6.088], [5.084, 4.227, 7.03], [10.095, 8.07, 7.385], [2.203, 3.553, 6.622], [0.196, 9.522, 7.741], [6.27, 3.27, 6.462], [4.989, 9.603, 8.455], [5.724, 1.379, 11.974], [9.394, 0.018, 7.655], [1.263, 0.799, 10.943], [4.984, 3.723, 10.165], [2.123, 1.965, 6.317], [3.316, 4.332, 12.431], [8.469, 8.177, 14.052], [5.982, 4.768, 10.824], [6.756, 10.362, 6.739], [8.835, 9.25, 5.471], [3.506, 8.274, 12.726], [2.459, 8.625, 15.416], [10.26, 2.956, 9.112], [2.582, 0.539, 6.904], [6.294, 7.138, 6.962], [3.092, 9.534, 10.508], [7.734, 7.048, 6.281], [7.208, 2.237, 16.243], [9.505, 9.859, 11.763], [8.798, 2.604, 9.649], [8.427, 3.501, 10.914], [10.148, 6.657, 12.051], [2.956, 3.163, 13.46], [10.331, 5.324, 7.893], [7.16, 0.622, 11.958], [0.783, 5.049, 10.355], [0.305, 0.276, 12.149], [5.851, 2.559, 13.114], [3.7, 4.014, 6.214], [6.077, 8.79, 9.425], [1.08, 7.651, 19.633], [2.868, 7.171, 24.057], [6.365, 0.488, 25.585], [1.117, 0.802, 23.759], [6.364, 3.295, 25.523], [2.866, 7.678, 21.902], [9.868, 1.921, 24.052], [3.15, 4.791, 17.519], [4.463, 8.646, 17.22], [2.865, 0.489, 25.58], [4.564, 3.957, 20.619], [4.527, 5.149, 13.224], [6.369, 8.548, 25.531], [6.368, 7.172, 24.062], [4.741, 4.782, 18.795], [2.698, 4.528, 20.939], [4.618, 9.837, 25.157], [8.525, 1.054, 19.918], [1.119, 9.839, 25.155], [9.999, 7.556, 17.061], [4.617, 0.803, 23.765], [9.868, 5.736, 25.582], [6.363, 5.735, 25.585], [8.121, 8.58, 23.58], [10.764, 6.343, 18.357], [1.117, 6.055, 23.763], [7.595, 1.431, 18.037], [6.597, 4.439, 21.147], [2.866, 5.735, 25.578], [4.617, 6.056, 23.762], [2.864, 3.296, 25.518], [8.117, 6.056, 23.77], [4.492, 10.341, 21.364], [4.611, 3.325, 23.568], [1.115, 4.584, 25.147], [6.858, 1.594, 21.864], [1.117, 8.576, 23.577], [4.171, 2.169, 19.865], [11.478, 3.485, 21.454], [4.613, 4.585, 25.149], [6.366, 1.921, 24.056], [7.464, 3.178, 19.01], [9.04, 5.824, 19.112], [8.118, 9.838, 25.161], [5.08, 7.961, 14.712], [2.866, 1.92, 24.049], [7.991, -0.113, 21.568], [2.87, 8.546, 25.526], [9.866, 3.297, 25.521], [1.112, 3.326, 23.564], [10.592, 0.747, 19.707], [2.682, 8.696, 18.492], [11.428, 8.442, 21.488], [9.95, 9.85, 21.172], [8.115, 3.33, 23.57], [8.117, 0.806, 23.771], [9.869, 8.548, 25.534], [1.076, 2.412, 19.792], [9.915, 7.24, 21.93], [8.115, 4.586, 25.154], [6.277, 8.493, 18.464], [4.737, 8.402, 21.492], [2.961, 0.177, 18.018], [9.872, 0.489, 25.582], [8.103, 3.015, 21.068], [10.306, 9.924, 15.612], [2.572, 1.968, 21.966], [2.384, 6.643, 17.802], [4.293, 8.27, 19.531], [4.626, 8.579, 23.575], [1.967, 10.195, 20.366], [9.868, 7.175, 24.062], [1.196, 9.859, 13.168], [4.244, 1.079, 17.294], [0.972, 4.404, 17.6], [9.777, 1.838, 17.744], [6.565, 4.604, 15.316], [4.576, 3.373, 14.761], [8.858, 4.261, 16.571], [8.099, 9.769, 17.661], [7.119, 5.301, 18.21], [0.871, 8.981, 14.606], [10.323, 1.56, 13.009], [9.865, 1.947, 21.896], [8.944, 1.088, 10.102], [10.565, 4.161, 12.851], [6.309, 7.263, 22.029], [6.93, 6.941, 14.922], [3.898, 2.755, 16.868], [8.07, 6.247, 21.188], [3.243, 6.744, 14.035], [7.224, 4.253, 12.353], [9.714, 9.281, 17.135], [4.402, 0.418, 15.583], [10.336, 3.244, 16.877], [4.657, 0.181, 12.266], [5.768, 0.584, 18.056], [8.357, 5.767, 13.643], [4.192, 9.181, 15.569], [6.908, 7.166, 16.998], [3.293, 0.91, 20.772], [6.694, 6.888, 19.504], [9.625, 4.41, 21.255], [10.92, 9.83, 18.285], [3.665, 5.218, 15.752]]}, "run_times": ["melt and quench of 2 cells with the learned potential PET-MAD, 64 runs (177 atoms): 4,263 to 6,006 s each on 4 vCPUs (AMD EPYC).", "r²SCAN relaxation, 127 runs (177 atoms): 154 to 1,325 s each on 16 vCPUs (AMD EPYC, Intel Xeon).", "HSE06 single point, 4 runs (177 atoms): 616 to 988 s each on 16 vCPUs (AMD EPYC, Intel Xeon).", "r²SCAN relaxation (177 atoms): 655 s on 16 vCPUs (Intel Xeon)."]}